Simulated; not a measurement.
{"formula": "Co3Pt13", "space_group": "Amm2", "property": "plasma frequency and Fermi velocity", "method": {"name": "r²SCAN", "program": "The DFT code and BoltzTraP2 26.3.1", "known_error": "In our tests on 28 metals, its plasma frequencies missed the measured ones by 13% in the median and were mostly too high, most of all in the magnets Fe and FeSn, at 1.7 and 2.6 times the measured."}, "notes": ["BoltzTraP2 interpolated the bands from 7378 irreducible k-points. The sums over the Fermi surface are at 300 K, without spin–orbit coupling. The plasma frequency is Drude's, unscreened. All electrons are taken to have one mean free path λ, which isn't calculated. Correlations that make electrons heavier are left out.", "These are the figures of the magnetic order that is given, and can change much with that order.", "The remaining notes are on the crystal's structure and ground state.", "r²SCAN puts the magnetic metals Cr, Fe and Co too low in energy beside many of their compounds, so one that has been made can seem unstable, most of all where that element is among its competing phases.", "r²SCAN can give a metal moments that are too large, or that the real one lacks, and can choose the wrong order."], "structure": {"cell": {"a": 5.499, "b": 9.097, "c": 9.465}, "sites": [["Co", "2a", 0, 0, 0], ["Co", "4c", 0.2526, 0, 0.2391], ["Pt", "2a", 0, 0, 0.4849], ["Pt", "2b", 0.5, 0, -0.0022], ["Pt", "2b", 0.5, 0, 0.4833], ["Pt", "4c", 0.2488, 0, 0.744], ["Pt", "4d", 0, 0.2434, 0.321], ["Pt", "4e", 0.5, 0.2425, 0.3192], ["Pt", "8f", 0.2472, 0.2407, 0.0712]], "relaxed_in": "r²SCAN", "starting_structure": "a calculated one from the Alexandria database"}, "values": {"plasma_frequency_eV": 4.66, "rms_fermi_velocity_1e5_m_per_s": 3.57, "resistivity_times_mean_free_path_1e-16_ohm_m2": 10.2, "lowest_plasma_frequency_eV": 4.12, "highest_plasma_frequency_eV": 5.22, "resistivity_times_mean_free_path_along_best_axis_1e-16_ohm_m2": 7.9, "resistivity_times_mean_free_path_along_worst_axis_1e-16_ohm_m2": 13.1, "spin_polarisation_of_current_percent": 45}, "ground_state": {"method": "r²SCAN", "program": "dft", "energy_above_hull_meV_per_atom": 88, "magnetic_order": "ferromagnetic"}, "notes_on_the_results": {"notes": ["The plasma frequency is 5.22 eV along a, 4.58 along c and 4.12 along b, with a root mean square of 4.66.", "The resistivity times λ is 7.90 × 10⁻¹⁶ Ω m² along a, 11.0 along c and 13.1 along b, with a harmonic mean of 10.2.", "The mean plasma frequency is 3.97 eV for the majority spin and 2.44 eV for the minority spin, which add in squares. In these sums the two spins have 0.30 and 0.66 states per eV and atom, with root-mean-square velocities of 5.41 and 2.26 × 10⁵ m/s. With one relaxation time, the current's spin polarisation is 45%, in favour of the majority spin."]}, "run_times": {"this_property": ["r²SCAN single point with band energies, 56 runs (16 atoms, 360 k-points, spin-polarised): from 82 s (bands at 63 k-points) to 3.1 min (bands at 264 k-points) on 16 vCPUs (AMD EPYC), summing to 2.2 h.", "BoltzTraP2, band interpolation and Boltzmann transport, 5 runs (16 atoms): from 12 s (29 bands, 63 irreducible k-points) to 72 s (30 bands, 2,645 irreducible k-points) on 4 vCPUs, summing to 2.3 min.", "BoltzTraP2, band interpolation and Boltzmann transport (16 atoms, 30 bands, 7,378 irreducible k-points): 4.2 min on 32 vCPUs (AMD EPYC).", "Together these used 38 vCPU-hours."]}}